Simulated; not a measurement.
{"formula": "NaLiNpO4", "space_group": "Imma", "property": "magnetic ground state among collinear orders", "method": {"name": "r²SCAN", "program": "dft", "known_error": "On compounds of Ce, Yb and the actinides in our tests, it told rightly whether a magnet has a net moment or is an antiferromagnet in 29 of 41, and gave moments to 30 of 43 that have no magnetic order."}, "notes": ["The moments are spins alone, and a site's is that within a sphere whose radius is about 0.4 of its atom's shortest bond.", "A label such as O1 counts that element's sites, in the structure's order.", "The values with spin–orbit coupling rest on a further run, with no atom moved and the spins started along c. All the others leave it out. A small change in an actinide's spin doesn't show that the coupling matters little.", "A partly filled 5f shell has several states in r²SCAN, and a calculation can end in one that is up to 0.1 eV per atom above the lowest, with another gap and another ranking of the magnetic orders.", "The moments on neptunium are the spins alone, without the orbital moment, which opposes the spin and is usually as large or larger. The real moments on neptunium, and their order, may be quite different, or they may vanish.", "r²SCAN puts the filled 5f levels of neptunium too high and the empty ones too low, so the real gap may be much wider than r²SCAN's, as it was by 1.5 to 2 eV in our tests of three dioxides.", "With spin–orbit coupling a gap in r²SCAN is usually too narrow, so it needn't be nearer the real one than the gap without."], "caution": "Some of these results are doubtful; see the notes after them.", "values": {"magnetic_order": "antiferromagnetic", "kind_of_order_is_decided_in_this_method": true, "net_moment_μB_per_formula_unit": 0.0, "site_moments_μB": {"Np": [0.9, -0.9], "O1": [0.04, -0.04]}, "with_spin_orbit": {"sizes_of_spin_moments_μB": {"Np": 0.84}}, "without_it_on_the_same_k_points": {"sizes_of_spin_moments_μB": {"Np": 0.9}}, "list_of_orders": [{"order": "the ground state's order (spins opposed in all of the Np–Np pairs at 3.49 Å, none at 5.21 Å and none at 6.74 Å)", "energy_meV_per_magnetic_atom": -5.5}, {"order": "spins opposed in all of the Np–Np pairs at 3.49 Å, half at 5.21 Å and all at 6.74 Å", "energy_meV_per_magnetic_atom": -5.3}, {"order": "spins opposed in all of the Np–Np pairs at 3.49 Å, all at 5.21 Å and none at 6.74 Å", "energy_meV_per_magnetic_atom": -5.1}, {"order": "spins opposed in half of the Np–Np pairs at 3.49 Å, half at 5.21 Å and none at 6.74 Å", "energy_meV_per_magnetic_atom": -2.6}, {"order": "parallel spins", "energy_meV_per_magnetic_atom": 0}]}, "structure": {"cell": {"a": 6.745, "b": 6.984, "c": 7.936}, "sites": [["Na", "4e", 0, 0.25, 0.6111], ["Li", "4c", 0.25, 0.25, 0.25], ["Np", "4a", 0, 0, 0], ["O", "8h", 0, 0.0291, 0.2358], ["O", "8i", 0.1939, 0.25, 0.9975]], "relaxed_in": "r²SCAN", "starting_structure": "a calculated one from the Alexandria database"}, "ground_state": {"method": "r²SCAN", "program": "dft", "energy_above_hull_meV_per_atom": 43}, "notes_on_the_results": {"notes": ["By their coarse meshes of k-points, the list's energies can be several meV off.", "Spins are opposed in all of the Np–Np pairs at 3.49 Å. The spins form alternating (010) layers, 3.5 Å apart.", "This is the lowest state found from nine collinear starts. The list's distances and energies, per Np, are from rougher runs with fewer k-points, on the structure relaxed from parallel spins. With the full k-points, and relaxed only where that promised a gain, this state lies 5.5 meV per Np below parallel spins. Relaxing this order promised next to no gain, so its structure is the one to which the parallel start relaxed. The list leaves out further states, from −2.5 up."]}}